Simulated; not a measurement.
{"formula": "BaPd(SO4)2", "space_group": "C2/m", "property": "doping limits", "method": {"name": "r²SCAN supercells of the charged native defects, at one k-point, corrected for their size, and set against HSE06's band edges", "program": "VASP 6.6.1, with our DFT code for the band edges and the permittivity, and pydefect 0.10.1 for the correction", "known_error": "Where two crystals' limits differed by 0.75 eV or more, the one with the lower value had reached the higher measured carrier density in 26 of 26 p-type pairs, mostly against three oxides, and 36 of 47 n-type ones, and in wide gaps the limits can be too hopeful by 0.7 eV or more."}, "notes": ["A limit is the Fermi level at which the first of these native defects costs nothing, and says nothing of whether a dopant dissolves or is shallow.", "The remaining notes are on the crystal's structure and ground state.", "In our tests on compounds of Rh, Ir, Pd, Pt or Au with oxygen or a halogen, the gap in r²SCAN was typically 30 to 50% narrower than HSE06's, which may itself be too wide."], "caution": "Some of these results are doubtful; see the notes after them.", "values": {"host_band_gap_eV": 3.33, "p_type_limit_above_valence_band_eV": null, "n_type_limit_below_conduction_band_eV": 0.66, "growth_for_these_limits": "the best for each doping", "are_only_lower_bounds": true}, "structure": {"cell": {"a": 10.408, "b": 5.069, "c": 8.14, "beta": 118.7}, "sites": [["Ba", "2a", 0, 0, 0], ["Pd", "2c", 0, 0, 0.5], ["S", "4i", 0.406, 0, 0.232], ["O", "4i", 0.285, 0, 0.2724], ["O", "4i", 0.3637, 0, 0.0317], ["O", "8j", 0.0027, 0.2606, 0.314]], "relaxed_in": "r²SCAN", "starting_structure": "a calculated one from the Alexandria database"}, "ground_state": {"method": "r²SCAN", "program": "our DFT code", "energy_above_hull_meV_per_atom": 25, "magnetic_order": "none"}, "notes_on_the_results": {"notes": ["The limits are from vacancies of Ba, Pd, S and O; the vacancy of a whole SO₄ ion; interstitial Ba, Pd, S and O; the antisites O on Ba, O on Pd, O on S, Ba on O, Pd on O, S on O and S on Pd. Net charges are in brackets, with any spin. With its electrons paired, each is taken at its usual charges, or, if it has none, at growing charges of both signs, up to one that is too great for it, and beyond 4 only as far as its ions' full charges lead. Unpaired electrons are tried where one of those states has a level for them. A listed state needn't be the defect's stable one anywhere in the gap, and at a high charge may include carriers that the host traps beside it. No molecular ion was calculated as an interstitial. The supercell has 48 atoms, and its images lie 9.6 Å apart. There, at one mean-value k-point, away from Γ, VASP relaxed 119 defect structures with PBEsol, and then, with r²SCAN, each defect's best at each charge that it held. A relaxation stops, often at its first step in the second functional, once it is predicted to gain under 4 meV more in the first or 8 meV in the second, and that gain is counted. One that runs out of steps may have up to 50 meV left. The size correction (after Kumagai and Oba) uses a static permittivity of 4.9 to 8.3 by axis.", "Aligned by the mean electrostatic potential, HSE06's valence-band top lies 1.08 eV below r²SCAN's, and its conduction-band bottom 0.68 eV above r²SCAN's, whose gap is 1.57 eV with the supercell's settings. In compounds of Pd, HSE06's gap may err either way, and the limits with it, which we haven't checked. The chemical potentials are bounded by the crystal's competing phases, calculated in our DFT code with r²SCAN at 0 K, and by O₂ at 1000 K and 1 bar, with free energies from CODATA and the NIST-JANAF tables. Any lower form of its own formula is ignored. These energies put the crystal 25 meV per atom above its competing phases of other formulas, which is within the functional's error, so it is taken as level with them, which narrows the chemical potentials' range or fixes them.", "p-type limit: not settled, since the whole cell rearranged around interstitial Pd (2+) and Pd on O (2+), which might pin first. The structures that did settle put it at −0.19 eV or more, counted from the valence-band top into the gap. Only with the Fermi level at that value would interstitial Ba (2+) cost nothing. This is with chemical potentials, counted from the elements at 0 K, of −8.86 eV for Ba, −0.56 eV for Pd, −1.46 eV for S and −1.10 eV for O, in equilibrium with O₂ gas at 1000 K and 1 bar, solid BaSO₄ from the Materials Project, solid PdSO₄ from OQMD and solid BaS₄O₁₃ from the Materials Project.", "In that growth, with the Fermi level at the valence-band top, the formation energies, in the order in which the donors would pin it, are 0.38 eV for interstitial Ba (2+), 0.80 eV for the O vacancy (2+), 0.80 eV for the O vacancy (+, spin 1/2), 1.89 eV for Ba on O (2+), 2.26 eV for S on Pd (2+), 1.66 eV for interstitial Ba (+, spin 1/2), 2.14 eV for S on Pd (+, spin 1/2), 3.36 eV for Ba on O (+, spin 1/2), 7.20 eV for O on S (2+), 4.40 eV for O on Ba (+, spin 1/2) and 7.32 eV for O on S (+, spin 1/2). Where a defect costs more at a greater charge, by these energies it never takes that charge with the Fermi level in the gap. For the SO₄ vacancy (2+), interstitial S (6+) and S on O (2+) there is only a rough estimate from PBEsol, by which each would pin the Fermi level later. Interstitial Ba (2+) has 8 O at 2.66 to 3.19 Å and 1 Pd at 2.90 Å.", "n-type limit: 0.66 eV, counted from the conduction-band bottom into the gap. With the Fermi level there, the Ba vacancy (2−) costs nothing. This is with chemical potentials, counted from the elements at 0 K, of −8.29 eV for Ba, 0.00 eV for Pd, −1.09 eV for S and −1.33 eV for O, in equilibrium with elemental Pd, solid BaSO₄ from the Materials Project, solid PdSO₄ from OQMD and solid Pd₄S from the Materials Project. The limit depends on how stable solid PdSO₄ really is, for which only a predicted structure was used.", "In that growth, with the Fermi level at the conduction-band bottom, the formation energies, in the order in which the acceptors would pin it, are −1.32 eV for the Ba vacancy (2−), −0.41 eV for the Pd vacancy (2−), 0.09 eV for the Ba vacancy (−, spin 1/2), 1.74 eV for O on Pd (4−, spin 1), 2.73 eV for O on Ba (2−, spin 1), 3.93 eV for O on Pd (2−), 3.63 eV for O on Pd (−, spin 1/2), 4.11 eV for O on Ba (−, spin 1/2), 9.46 eV for O on S (2−) and 8.82 eV for O on S (−, spin 1/2). Where a defect costs more at a greater charge, by these energies it never takes that charge with the Fermi level in the gap. For the S vacancy (6−), interstitial O (2−), a lower form of O on Ba (2−, spin 1), a lower form of O on Pd (2−), a lower form of O on S (2−) and O on S (4−) there is only a rough estimate from PBEsol, by which each would pin the Fermi level later. Around the Ba vacancy (2−), its 10 nearest O (at first 2.72 to 2.98 Å away) move by up to 0.3 Å outwards and 0.1 Å inwards.", "O on Ba (2+), O on Ba (4+), O on Ba (3+), O on Pd (2+), O on Pd (+), O on S (4+), O on S (3+), Ba on O (4+), Ba on O (3+), Pd on O (4+), S on O (4+), S on O (3+), S on Pd (4+), S on Pd (3+) and the Pd vacancy (−) are left out, since each doesn't hold that charge here, and takes electrons from the valence band or from distant atoms. O on Ba (4−), O on Pd (3−), O on Pd (5−), O on S (6−), Ba on O (2−), Ba on O (−), Pd on O (2−), Pd on O (−), S on O (2−) and S on O (−) are left out, since each doesn't hold that charge here, and gives electrons to the conduction band or to distant atoms. O on Ba (3−) is left out, since it gave no energy, so a limit may in truth lie deeper in the gap. Whether a defect holds a charge was tested only in PBEsol or r²SCAN, so a state that is left out might be held with the Fermi level between r²SCAN's band edge and HSE06's. The n-type limit lies beyond r²SCAN's own band edge, so such a state could pin the Fermi level sooner. Pd on Ba wasn't calculated, being neutral at the ions' usual charges. But such an added ion may take another charge, so a limit may be too hopeful. One of the runs for each of O on Ba (4−), O on Pd (4−, spin 1) and S on O (2−) gave no usable energy, so a cheaper form may have been missed.", "A self-trapped electron in the perfect crystal, which isn't counted here, costs nothing with the Fermi level 0.86 eV below the conduction-band bottom, so by this method it pins the Fermi level there first."]}, "run_times": {"this_property": ["Our DFT code, r²SCAN single point (12 atoms, 60 k-points): 12 s on 4 vCPUs (Intel Xeon).", "Our DFT code, HSE06 single point with band energies (12 atoms, 60 k-points, bands at 2 k-points): 52 s on 16 vCPUs (Intel Xeon).", "Our DFT code, r²SCAN single point with band energies (12 atoms, 100 k-points, bands at 4 k-points): 12 s on 4 vCPUs (Intel Xeon).", "Our DFT code, r²SCAN DFPT Γ-point phonons, permittivity and Born charges with their ground state (12 atoms, 100 k-points, further k-points of its own for the field's response): 56 s on 16 vCPUs (Intel Xeon).", "pydefect, finite-size charge corrections, 139 runs: 2 to 4 s each on 4 vCPUs, summing to 5.5 min.", "Its runs, timed or not, include those on the perfect crystal, and any on an element, but not those behind its hull of competing phases."]}}